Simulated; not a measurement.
{"material": "amorphous Hf₆₆Si₃₄ oxide", "nominal_atomic_percent": {"Hf": 22.0, "O": 66.67, "Si": 11.33}, "how_its_cells_were_made": "The learned potential PET-MAD-S 1.6 cooled 6 melts of about 100 atoms (starting temperature 4000 to 4400 K) at 88 to 97 K/ps, with its pressure corrected to DFT's, to 45% of their starting temperature, and then to 300 K in a few ps. VASP, in r²SCAN+rVV10 without spin, then relaxed each glass's atoms and volume at 0 K. Springs kept the hot anions from pairing. So fast a quench leaves more disorder than a real glass has, and the composition may really crystallise or unmix.", "cell": "Number 3 of 6. One cell's values scatter about the glass's.", "atoms_in_the_cell": {"Hf": 22, "O": 66, "Si": 11}, "structure": {"method": "A learned potential's quench, last relaxed in r²SCAN+rVV10 by our DFT code.", "cubic_cell_side_angstrom": 10.695, "positions_angstrom": {"Hf": [[9.65, 4.13, 5.47], [1.26, 10.68, 4.93], [7.8, 4.03, 8.74], [8.38, 6.55, 2.8], [4.33, 1.14, 4.11], [10.5, 5.93, 10.22], [9.05, 9.7, 2.35], [7.08, 1.68, 6.33], [8.66, 1.07, 9.78], [0.5, 7.4, 5.47], [2.09, 0.85, 9.44], [2.45, 4.48, 4.44], [5.01, 6.26, 2.45], [4.67, 3.48, 10.13], [10.44, 9.12, 10.38], [9.46, 3.78, 1.65], [6.02, 5.35, 5.57], [6.53, 8.17, 0.11], [3.07, 8.08, 10.51], [8.67, 6.92, 7.57], [1.26, 7.72, 2.51], [5.33, 0.34, 0.28]], "O": [[10.02, 7.65, 3.41], [0.18, 1.78, 9.32], [9.23, 5.76, 1.12], [3.95, 1.54, 10.03], [6.8, 6.74, 1.51], [6.17, 9.56, 1.61], [8.07, 0.74, 2.8], [4.74, 6.58, 7.08], [7.03, 10.6, 10.05], [0.33, 0.13, 6.67], [2.96, 4.25, 10.68], [6.32, 3.45, 5.8], [9.75, 3.27, 7.45], [0.77, 3.67, 5.23], [4.18, 0.54, 2.03], [9.53, 10.19, 8.71], [8.76, 5.69, 9.2], [9.34, 4.94, 3.65], [2.77, 6.17, 1.87], [4.35, 3.34, 8.1], [1.64, 9.58, 9.73], [5.23, 0.96, 6.3], [8.59, 8.43, 0.71], [4.54, 9.39, 10.11], [5.47, 2.52, 3.35], [2.1, 7.42, 6.61], [5.13, 4.39, 1.53], [1.0, 7.39, 0.4], [10.04, 6.0, 6.33], [0.23, 9.31, 1.75], [0.67, 4.62, 1.09], [0.62, 4.55, 9.05], [2.97, 6.78, 8.98], [4.71, 7.2, 0.56], [10.12, 0.11, 4.02], [8.67, 2.28, 4.99], [2.54, 3.69, 2.66], [1.37, 8.88, 4.32], [1.41, 6.22, 4.12], [3.26, 10.46, 5.45], [10.19, 2.41, 2.85], [6.18, 4.6, 9.54], [3.2, 0.18, 7.94], [7.42, 2.05, 8.24], [6.03, 2.27, 0.65], [9.49, 0.15, 0.57], [7.76, 5.1, 6.94], [7.62, 8.58, 3.43], [6.74, 7.75, 8.73], [1.84, 2.62, 7.77], [4.98, 8.01, 3.43], [6.97, 7.38, 6.27], [8.8, 3.08, 10.42], [3.33, 2.79, 5.52], [5.03, 9.16, 7.11], [7.6, 3.64, 2.24], [5.75, 10.46, 4.1], [10.13, 7.61, 9.03], [4.3, 5.38, 4.4], [6.76, 5.82, 3.84], [8.27, 0.05, 6.49], [2.76, 4.94, 6.8], [2.7, 9.12, 1.78], [9.72, 8.54, 6.56], [1.84, 0.84, 0.74], [2.25, 0.8, 3.37]], "Si": [[3.09, 6.45, 7.43], [0.36, 3.12, 8.38], [9.21, 1.45, 3.68], [3.16, 3.33, 7.07], [9.62, 10.11, 7.06], [2.27, 4.64, 1.37], [4.18, 10.5, 6.79], [2.6, 0.1, 1.91], [5.85, 7.83, 7.35], [6.08, 9.16, 3.23], [6.1, 3.18, 2.03]]}}, "density": {"method": "The volume that VASP's r²SCAN+rVV10 gave after the learned potential's quench.", "known_error": "It was 4% from the measured density (root mean square) in 45 oxide glasses and dense films.", "g_per_cm3": 7.18}, "thermal_conductivity": {"method": "Calculated by the harmonic theory of Allen and Feldman, in r²SCAN+rVV10 without spin, by our plane-wave PAW DFT code. That relaxed the cell's atoms again at its volume, to 0.003 eV/Å, and found its force constants by perturbation theory, at 500 eV and Γ. They were interpolated to 4×4×4 wavevectors, with the long-ranged forces of the Born charges. A mode's diffusivity sums its couplings to the others by the heat flux, and we gave that sum's delta function a Gaussian's standard deviation of 1.2 meV, which is four spacings of the lower half of the modes. The modes have Bose–Einstein statistics, and the structure is frozen at every temperature. Anharmonicity, the long free paths of sound waves, any electrons' heat and a film's interfaces are left out.", "known_error": "It usually reads low, and it failed its check on films. For about 55 bulk oxide glasses at room temperature, it gave a median 0.8 of the measured value, and 0.65 to 1.1 for eight in ten. About a quarter of those were measured as diffusivities, which we multiplied by our own heat capacities. For 19 oxide and nitride films the median was 0.8 too, but that range was 0.5 to 1.6, and it predicted the changes between one laboratory's films no better than assuming none. In–Zn and In–Ga–Zn oxides read 0.45 to 0.75, and no oxide of Hf or Zr could be checked. Other temperatures are nearly unchecked, and the cold values can be much lower still, as Si₃N₄'s was at 100 K.", "at_300_k_w_per_m_k": 0.709, "along_x_y_and_z_at_300_k_w_per_m_k": [0.737, 0.706, 0.683], "by_temperature_w_per_m_k": {"100 K": 0.362, "150 K": 0.491, "200 K": 0.587, "250 K": 0.657, "300 K": 0.709, "400 K": 0.778, "500 K": 0.818, "600 K": 0.844}}, "dielectric_response": {"method": "Perturbation theory in r²SCAN+rVV10 by our DFT code, on a shifted 2×2×2 mesh, with the ions' part from the harmonic modes at Γ. One soft mode can dominate that part in a cell.", "known_error": "These weren't themselves checked against measurements. In 356 oxide cells both constants were a median 2% above those of a method in VASP, whose static constant erred by about 25% against measured oxides. That one was 1.6 to 1.8 times too high for five of nine films with much La or Zr, and only 0.4 to 0.6 of the four highest measured constants, those of Nb₂O₅, SrTa₂O₆, LaLuO₃ and a bismuth borate.", "electronic_dielectric_constant": 3.69, "static_dielectric_constant": 13.4, "mean_born_charges_e": {"Hf": 4.87, "O": -2.22, "Si": 3.58}}, "run_times": ["r²SCAN+rVV10 relaxation, perturbation theory with a field and Allen–Feldman sums in our DFT code (99 atoms): 695 s on 16 vCPUs (AMD EPYC)."]}